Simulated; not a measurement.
{"subject": "Segregation of B as an interstitial to the coincidence interface of tetragonal WSi2(110) with Si-terminated 3C-SiC(111)", "series": ["Guests as interstitials at the coincidence interface of tetragonal WSi2(110) with Si-terminated 3C-SiC(111), in which the guest changes", "B as an interstitial at the interfaces of WSi2 (C11b), in which the other material or the faces that meet changes"], "method": "Plane-wave PAW r²SCAN, at a cutoff of 390 eV, with no spin–orbit coupling, zero-point energy or entropy. The periodic cell has 144 sites and one guest for every 0.71 nm² of the interface, 9.0 Å from its images. Its size is fixed, and its second interface, whose atoms are held, is 13.6 Å away across the WSi2. The learned potential PET-MAD proposed forms at the interface from 66 starts. r²SCAN relaxed 6 of those forms, mostly the likeliest to be lowest. The perfect crystal, in a cell of 81 sites, was searched likewise. Throughout, the perfect crystal included, the guest is an added atom. It may prefer another sort of site, which isn't compared here. A guest beside a vacancy wasn't tried, and a large one may lie lower there. Nor was it tried on the sites of the SiC or inside that, where it may lie lower. Relaxations ran to 0.015 eV/Å, looser than the program's default, on 6 k-points with a Gaussian smearing of 0.25 eV. Each energy is a single point on 35 k-points, at a smearing of 0.15 eV, with a search for lower electronic states, extrapolated to no smearing. In those the program solves a few k-points and interpolates to the rest, which isn't its default, and the search's trials take a coarser mesh. The other cells' meshes are about as dense. The other methods are such single points on r²SCAN's lowest structures, scaled to their own volume of WSi2: PBEsol (390 eV, lengths × 0.9988) and RPBE (390 eV, lengths × 1.011). Neighbours are an element's atoms up to 1.25 times as far as its nearest. A Bader charge is left out where the program warned that the basins are ill-defined. A segregation energy is a form's energy less that of the guest's lowest form in the perfect crystal, so a negative one means that the interface binds it. The perfect crystal's lowest form was also relaxed in r²SCAN in a cell of 432 sites. That changes its lowest energy by -0.40 eV in r²SCAN, -0.30 eV in PBEsol and -0.27 eV in RPBE, and the segregation energies count from there. Whether the guest would dissolve or precipitate isn't tested.", "known_errors": "In our tests on 6 cases at interfaces, twice the area moved the lowest segregation energy by 0.04 eV on average (8% of the mean size, and at most 0.11 eV), and the change in the work of separation by 0.07 eV on average (8% of the mean size, and at most 0.18 eV). Harder searches on other potentials found a form over 0.05 eV lower, in the bulk or at the interface, in none of 20 random cases, and on the faces in 4 of 20. None of those tests had a compound wire or SiO2. An added guest in a conducting compound has many forms. In MoSi2 and WSi2 a defect's energy can converge slowly with the cell's size. So a weak binding's sign may differ at a lower coverage. ", "lab_check": "Too few measurements could be compared to pass or fail our segregation energies at interfaces. Against the only one, a loosely measured enthalpy at Al's interface with Al₂O₃, r²SCAN bound the guest too weakly, by 57% of the measured size.", "clean_interface": {"method": "r²SCAN", "surface_cells_of_wire_and_partner": [4, 9], "angle_between_their_shortest_lattice_vectors_deg": 0.2, "wire_strain_percent": 0, "partner_principal_strains_percent": [-1.7, -2.5], "wire_thickness_A": 13.6, "partner_thickness_A": 10.5, "wire_atoms_in_a_full_layer": 12, "wire_atoms_added_at_the_interface": 0, "wires_outer_layers": [{"atoms": 12, "spacing_from_the_partners_first_layer_A": 2.44}], "pairs_across_the_interface": {"Si-C": {"shortest_A": 3.12}, "Si-Si": {"shortest_A": 2.34, "within_2.66_A": {"pairs_per_nm2": 2.8, "mean_A": 2.35}}, "W-C": {"shortest_A": 3.35}, "W-Si": {"shortest_A": 2.52, "within_3.28_A": {"pairs_per_nm2": 9.9, "mean_A": 2.79}}}, "work_of_separation_J_m2": 3.45, "work_of_parting_one_layer_within_the_wire_J_m2": 3.96, "found_by": "learned potentials' searches over translations and the number of the wire's formula units, with the lowest forms relaxed in r²SCAN. The orientation and termination were chosen, and the interface was kept sharp."}, "in_the_perfect_crystal": [{"form": "interstitial", "r²SCAN": {"nearest_site_of_the_clean_cell_A": 1.74, "guest_to_neighbours_A": {"Si": [1.99, 1.99, 1.99, 1.99], "W": [2.49, 2.49, 2.49, 2.49]}, "guest_Voronoi_volume_A3": 8.9, "largest_move_of_the_host_A": 0.26, "guest_Bader_charge_e": -2.37}}], "at_the_interface": [{"form": "interstitial, 0.2 Å from the plane", "such_places_per_nm2": 2.82, "r²SCAN": {"nearest_site_of_the_clean_cell_A": 1.39, "guest_to_neighbours_A": {"Si": [1.88, 1.93, 1.99], "W": [2.44, 2.49]}, "guest_Voronoi_volume_A3": 10.1, "largest_move_of_the_host_A": 0.51, "guest_Bader_charge_e": -2.3, "segregation_energy_eV": -2.25}}, {"form": "interstitial, 0.5 Å from the plane", "such_places_per_nm2": 2.82, "r²SCAN": {"nearest_site_of_the_clean_cell_A": 1.49, "guest_to_neighbours_A": {"Si": [1.86, 1.87, 1.96], "W": [2.34, 2.43]}, "guest_Voronoi_volume_A3": 10.7, "largest_move_of_the_host_A": 0.37, "guest_Bader_charge_e": -2.31, "segregation_energy_eV": -2.22}}, {"form": "interstitial, 2.3 Å from the plane", "such_places_per_nm2": 2.82, "r²SCAN": {"nearest_site_of_the_clean_cell_A": 1.7, "guest_to_neighbours_A": {"Si": [2.01, 2.02, 2.04, 2.06], "W": [2.39, 2.42, 2.52, 2.6]}, "guest_Voronoi_volume_A3": 9.2, "largest_move_of_the_host_A": 0.37, "segregation_energy_eV": -2.09}}, {"form": "interstitial, 0.5 Å from the plane", "such_places_per_nm2": 2.82, "r²SCAN": {"nearest_site_of_the_clean_cell_A": 1.51, "guest_to_neighbours_A": {"Si": [1.86, 1.87, 1.95], "W": [2.31, 2.45]}, "guest_Voronoi_volume_A3": 10.6, "largest_move_of_the_host_A": 0.38, "guest_Bader_charge_e": -2.32, "segregation_energy_eV": -2.07}}, {"form": "interstitial, 2.3 Å from the plane", "such_places_per_nm2": 2.82, "r²SCAN": {"nearest_site_of_the_clean_cell_A": 1.71, "guest_to_neighbours_A": {"Si": [2.01, 2.02, 2.03, 2.04], "W": [2.39, 2.4, 2.54, 2.56]}, "guest_Voronoi_volume_A3": 9.1, "largest_move_of_the_host_A": 0.34, "segregation_energy_eV": -2.02}}, {"form": "interstitial, 0.1 Å from the plane", "such_places_per_nm2": 1.41, "r²SCAN": {"nearest_site_of_the_clean_cell_A": 1.46, "guest_to_neighbours_A": {"Si": [1.9, 1.95, 1.99], "W": [2.46, 2.46]}, "guest_Voronoi_volume_A3": 10.0, "largest_move_of_the_host_A": 0.51, "guest_Bader_charge_e": -2.19, "segregation_energy_eV": -1.76}}], "lowest_form": {"segregation_energy_eV": {"r²SCAN": -2.25, "PBEsol": -2.11, "RPBE": -2.08}, "agreement": "The methods agree on the sign. In r²SCAN, PBEsol and RPBE the interface binds the guest. They span 0.17 eV, or 8% of the largest."}, "cohesion": {"method": "The cell is parted between its two materials by 13 Å of vacuum, with a dipole correction, and relaxed. The change in the work of separation is the guest's energy on the faces less that in its lowest form at the interface (Rice and Wang's measure), so a positive one strengthens it and a negative one embrittles it. This is ideal brittle parting, with no plasticity, and it matters only as far as the guest gathers there. r²SCAN relaxed 5 of the potential's forms on the faces. The two materials stay joined at the cell's second interface.", "lab_check": "This sort missed its lab check, of the sign of a guest's effect on adhesion. With the guest in the lowest form that counted on either face, r²SCAN (in some cases r²SCAN+rVV10) had the right sign in 12 of 13 cases where it lowers a measured adhesion, and in 6 of 11 where it raises one (3 of 11 before we found values on oxides' faces unsound, and stopped counting them). With the guest kept on the wire's face those were 9 of 13 and 9 of 11. Most of the measurements are loose, and a bare face can be far more reactive than a real one.", "doubts": ["Some of these results are doubtful; see the notes after them."], "with_the_guest_on_the_face_of_the_wire": {"form": "added, 1.0 Å beyond the outermost plane of the face of WSi2", "r²SCAN": {"guest_to_neighbours_A": {"Si": [1.87, 1.87], "W": [2.4, 2.4]}, "largest_move_of_the_host_A": 0.31, "guest_Bader_charge_e": -1.93, "change_in_work_function_eV": 0.45, "segregation_energy_eV": -2.42}, "change_in_work_of_separation_eV_per_guest": {"r²SCAN": -0.17, "PBEsol": -0.13, "RPBE": -0.3}, "at_this_coverage": {"r²SCAN": {"J_m2": -0.04, "percent_of_the_clean_work": -1.1}}, "agreement": "The methods agree on the sign. In r²SCAN, PBEsol and RPBE it lowers the work of this parting, which isn't the easiest. They span 0.17 eV, or 57% of the largest."}, "with_the_guest_on_the_face_of_the_other_material": {"form": "added, 1.0 Å beyond the outermost plane of the face of SiC", "r²SCAN": {"guest_to_neighbours_A": {"C": [1.86], "Si": [1.97, 1.97, 1.97]}, "largest_move_of_the_host_A": 0.21, "guest_Bader_charge_e": -1.29, "change_in_work_function_eV": 0.03, "segregation_energy_eV": -3.46}, "change_in_work_of_separation_eV_per_guest": {"r²SCAN": -1.21, "PBEsol": -1.45, "RPBE": -1.4}, "at_this_coverage": {"r²SCAN": {"J_m2": -0.27, "percent_of_the_clean_work": -7.9}}, "agreement": "The methods agree on the sign. In r²SCAN, PBEsol and RPBE it lowers the work of separation of the interface. They span 0.24 eV, or 17% of the largest."}, "notes_on_the_results": {"doubts": ["In r²SCAN, PBEsol and RPBE, on the faces, the cell without the guest is magnetic, and the guest can change its moments."]}}, "structure": {"about": "The lowest form at the interface, relaxed in r²SCAN, in Å, from the guest outwards. The interface is normal to z.", "cell": [[9.029, 0.0, 0.0], [4.459, 7.851, 0.0], [-0.456, -0.265, 24.148]], "atoms": "B 0.00 0.00 0.00; Si -0.10 1.49 -1.14; Si 0.06 -1.57 -1.13; Si -0.02 1.02 1.71; W 2.21 -0.05 -1.02; W -2.26 -0.02 -1.04; Si -1.54 -1.39 1.47; Si 1.56 -1.38 1.50; C 1.53 0.27 2.33; C -1.56 0.26 2.32; C 0.01 -2.31 2.05; Si 2.93 1.08 1.46; Si -2.98 1.10 1.46; Si -1.17 0.58 -3.28; Si 2.22 2.55 -1.03; Si 1.13 -0.71 -3.27; C -0.03 2.82 2.20; Si -2.22 -2.68 -0.98; Si -2.35 2.58 -1.03; Si 2.27 -2.69 -0.99; W 1.09 1.90 -3.33; W -0.04 3.90 -1.02; W -1.14 -2.03 -3.32; Si 1.37 3.76 1.43; Si -1.44 3.78 1.47; C -3.01 -2.35 2.13; C 3.03 -2.34 2.16; Si -1.54 0.28 4.14; Si 1.52 0.28 4.15; C 2.95 2.89 2.00; Si 0.01 -2.32 3.98; Si 3.36 0.58 -3.25; Si -3.39 -0.72 -3.20; Si -1.17 3.22 -3.27; C -0.01 -0.60 4.71; Si 4.49 1.25 -1.02; Si -4.52 -1.32 -0.81; Si 1.15 -3.34 -3.31; Si -4.51 -1.45 1.54; C 4.50 0.30 2.13; Si -0.03 2.88 4.07; W 3.39 -2.02 -3.28; C 1.50 2.04 4.69; C -1.54 2.04 4.70; Si -3.01 -2.34 4.02; Si 3.02 -2.33 4.04; C -3.05 -0.61 4.69; C 3.02 -0.61 4.73; Si 3.33 3.19 -3.32; Si -0.02 1.23 -5.55; Si 2.97 2.90 3.94; Si -0.01 -1.39 -5.55; Si -3.39 -3.32 -3.26; C -1.49 -3.21 4.61; C 1.51 -3.20 4.65; W 2.24 -0.08 -5.55; W 4.46 3.82 -1.20; W -2.27 -0.08 -5.56; Si 4.48 3.78 1.34; Si 4.50 0.29 4.02; Si 2.21 2.53 -5.58; Si -2.30 2.53 -5.56; Si 2.27 -2.69 -5.54; Si -2.25 -2.69 -5.55; Si 0.00 -0.58 6.57; C 4.48 2.05 4.60; W -0.04 3.85 -5.55; W 5.61 1.88 -3.33; C 6.02 2.90 2.02; Si 1.49 2.05 6.55; Si -1.54 2.05 6.56; Si 4.49 1.23 -5.55; Si -3.04 -0.59 6.55; C -4.51 -3.21 4.69; Si -4.52 -1.39 -5.53; C -0.01 1.18 7.18; Si 3.01 -0.60 6.60; Si -1.49 -3.20 6.50; C -1.52 -1.46 7.14; Si 1.52 -3.19 6.56; C 1.49 -1.45 7.25; Si 6.00 2.91 3.97; C -3.05 1.17 7.14; C 2.99 1.16 7.18; Si -1.15 0.56 -7.81; Si 1.12 -0.74 -7.82; W 1.10 1.87 -7.81; W 4.47 3.85 -5.57; W -1.13 -2.06 -7.81; Si 4.48 2.05 6.50; C 1.46 3.80 7.18; C -1.55 3.77 7.25; Si -1.16 3.18 -7.82; Si 3.36 0.56 -7.82; Si -3.38 -0.74 -7.82; Si 1.12 -3.37 -7.82; Si -4.52 -3.19 6.58; C -4.51 -1.46 7.26; W 3.39 -2.06 -7.78; Si 3.35 3.18 -7.83; Si 0.01 1.20 9.06; Si -3.38 -3.37 -7.82; Si -1.52 -1.44 9.00; C 4.47 3.78 7.16; Si 1.49 -1.45 9.18; Si -3.04 1.18 9.00; Si 3.01 1.18 9.05; C -1.51 0.31 9.54; W 5.61 1.87 -7.81; C 1.50 0.35 9.80; Si 1.48 3.81 9.05; C -0.08 -2.33 9.74; Si -1.56 3.80 9.18; Si -0.03 -1.41 -10.09; Si -0.01 1.21 -10.14; C 0.00 2.92 9.80; W -2.27 -0.11 -10.03; W 2.25 -0.11 -10.04; Si -4.52 -1.44 9.16; C -2.96 -2.31 9.75; C 3.00 -2.32 9.75; C 2.96 2.92 9.61; Si 2.26 -2.73 -10.03; Si -2.30 2.48 -10.09; Si 2.22 2.50 -10.15; Si -2.23 -2.73 -10.11; W -0.04 3.82 -10.04; C 4.53 0.35 9.75; Si 4.46 3.79 9.05; Si -4.51 -1.41 -10.03; Si 4.49 1.22 -10.11; Si -1.58 0.28 11.42; W 4.47 3.81 -10.05; C 5.93 2.87 9.74; Si 0.65 -1.07 11.86; W 0.65 1.57 11.84; Si 2.90 0.23 11.76; W -1.59 -2.34 11.81; Si 2.91 2.89 11.49; Si -1.65 2.87 11.86; Si 0.70 -3.66 11.87; Si -3.82 -1.03 11.91; W 2.94 -2.35 11.98; Si -3.87 -3.66 11.76; W 5.17 1.56 11.81"}, "run_times": ["relaxations with the learned potential PET-MAD, which propose the guest's sites, 4 runs (81 to 144 atoms): 111 to 203 s each on 16 vCPUs (AMD EPYC, Intel Xeon).", "r²SCAN relaxation, 20 runs (81 to 145 atoms): 47 to 1,342 s each on 8 vCPUs (AMD EPYC, AMD EPYC 9755, Intel Xeon).", "r²SCAN single point, with a search for lower electronic states, in the DFT code, 4 runs (81 to 82 atoms): 194 to 504 s each on 8 vCPUs (AMD EPYC, Intel Xeon).", "PBEsol stresses of the perfect crystal, for its lattice, in the DFT code (3 atoms): 22 s on 16 vCPUs (AMD EPYC).", "PBEsol single point, with a search for lower electronic states, in the DFT code, 4 runs (81 to 82 atoms): 87 to 172 s each on 8 vCPUs (AMD EPYC, Intel Xeon).", "RPBE stresses of the perfect crystal, for its lattice, in the DFT code (3 atoms): 25 s on 16 vCPUs (AMD EPYC).", "RPBE single point, with a search for lower electronic states, in the DFT code, 4 runs (81 to 82 atoms): 109 to 161 s each on 8 vCPUs (AMD EPYC, Intel Xeon).", "r²SCAN single point, with a search for lower electronic states, in the DFT code, 9 runs (144 to 145 atoms): 265 to 1,066 s each on 16 vCPUs (AMD EPYC, Intel Xeon).", "PBEsol single point, with a search for lower electronic states, in the DFT code (145 atoms): 367 s on 16 vCPUs (Intel Xeon).", "PBEsol single point, with a search for lower electronic states, in the DFT code, 2 runs (144 atoms): 21 to 45 s each on one H200.", "RPBE single point, with a search for lower electronic states, in the DFT code (145 atoms): 410 s on 16 vCPUs (Intel Xeon).", "RPBE single point, with a search for lower electronic states, in the DFT code, 2 runs (144 atoms): 16 to 47 s each on one H200.", "r²SCAN single point, with a search for lower electronic states, in the DFT code (144 atoms): 60 s on one H200.", "PBEsol single point, with a search for lower electronic states, in the DFT code, 4 runs (145 to 433 atoms): 20 to 47 s each on one H100.", "RPBE single point, with a search for lower electronic states, in the DFT code, 4 runs (145 to 433 atoms): 22 to 70 s each on one H100.", "r²SCAN relaxation (433 atoms): 16 s on one H100.", "r²SCAN single point, with a search for lower electronic states, in the DFT code, 2 runs (432 to 433 atoms): 51 to 52 s each on one H100."]}